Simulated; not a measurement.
{"formula": "BiAlV2O8", "space_group": "P-3m1", "property": "refractive index and optical absorption", "method": {"name": "r²SCAN with spin–orbit coupling, by independent particles, with the shift that would give HSE06's gap without the coupling, and without excitons, local fields or phonons", "program": "dft", "known_error": "In our tests it missed 15 measured gaps of compounds of Tl, Pb or Bi by 0.4 eV on average, mostly too low, and eight refractive indices were 4% too high."}, "notes": ["Each transition is smeared by 0.1 eV, which limits how well an onset is placed.", "The onsets share the error of HSE06's gap. In our tests on 25 oxides of early transition metals to which it gave 2 to 4 eV, HSE06 missed the measured gap, mostly an edge of absorption, by 0.4 eV on average, and was usually too wide.", "The remaining notes are on the crystal's structure and ground state.", "With spin–orbit coupling a gap in r²SCAN is usually too narrow, so it needn't be nearer the real one than the gap without."], "caution": "Some of these results are doubtful; see the notes after them.", "values": {"refractive_index_at_long_wavelengths": 2.14, "electronic_permittivity": 4.59, "refractive_index_at_589_nm": 2.23, "refractive_index_at_589_nm_by_polarisation": {"across c": 2.2, "along c": 2.27}, "birefringence_at_long_wavelengths": 0.085, "birefringence_at_589_nm": 0.07, "abbe_number": 18, "onset_of_direct_absorption_at_1_per_μm_eV": 3.56, "onset_above_band_gap_eV": 0.2, "onset_of_direct_absorption_at_10_per_μm_eV": 3.9, "direct_absorption_at_589_nm_per_μm": 0, "efficiency_of_an_ideal_solar_cell_0.5_μm_thick_by_direct_absorption_percent": 1.0}, "structure": {"cell": {"a": 5.452, "c": 6.202}, "sites": [["Bi", "1a", 0, 0, 0], ["Al", "1b", 0, 0, 0.5], ["V", "2d", "1/3", "2/3", 0.232], ["O", "2d", "1/3", "2/3", 0.969], ["O", "6i", 0.1564, 0.8436, 0.3095]], "relaxed_in": "r²SCAN", "starting_structure": "a calculated one from the Alexandria database"}, "ground_state": {"method": "r²SCAN", "program": "dft", "energy_above_hull_meV_per_atom": 74, "magnetic_order": "none"}, "notes_on_the_results": {"notes": ["Those differ slightly, which adds to the error of any difference between the runs, and can by itself fail a check.", "Every transition is moved up by 1.02 eV, which without the coupling would make the least direct gap 4.09 eV, as in HSE06. The coupling narrows r²SCAN's least direct gap by 0.53 eV, to 2.53 eV, which the shift makes 3.56 eV. It narrows r²SCAN's band gap by 0.56 eV, and the same change turns the 3.91 eV in HSE06 into 3.36 eV.", "The polarisations' onsets lie close together: their spread, from where one reaches 1 per μm to where all do, is 0.08 eV.", "Up to 11 eV, the mean ε₂, smoothed by 0.1 eV, has peaks of 7.1 at 7.4 eV and 6.2 at 9.1 eV.", "Without the coupling, by the same functional and shift, absorption would reach 1 per μm at 4.09 eV, which is 0.18 eV above its band gap of 3.91 eV; the spread between polarisations would be 0.38 eV; the index at 589 nm would be 2.19; the Abbe number would be 21.3; a film's efficiency would be 0.0%.", "HSE06's own gap with the coupling is 3.25 eV, where this spectrum takes 3.36.", "The remaining notes are on the crystal's structure and ground state.", "Without spin–orbit coupling, a wide gap in r²SCAN of an oxide of Bi is typically within about 10% of the measured edge of absorption."]}, "run_times": {"this_property": ["r²SCAN single point (12 atoms, 72 k-points): 5 s on 4 vCPUs (AMD EPYC).", "HSE06 single point (12 atoms, 72 k-points): 13 s on 16 vCPUs (AMD EPYC).", "r²SCAN+SOC single point with band energies (12 atoms, 72 k-points, with a search for the band edges over many further k-points): 8 s on 16 vCPUs (AMD EPYC).", "r²SCAN+SOC single point with independent-particle optics (12 atoms, 144 k-points, 9,216-point k-mesh for the optics, 184 bands): 8.7 min on 16 vCPUs (AMD EPYC).", "r²SCAN single point with independent-particle optics (12 atoms, 144 k-points, 9,216-point k-mesh for the optics, 92 bands): 62 s on 16 vCPUs (AMD EPYC).", "r²SCAN single point with independent-particle optics (12 atoms, 5×5×5 k-mesh, 46 empty bands, k·p interpolation between the k-points): 5.2 min on 4 vCPUs (AMD EPYC).", "Together these used 3.0 vCPU-hours."]}}